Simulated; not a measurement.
{"formula": "TlOsO4", "space_group": "I4_1/a", "property": "plasma frequency and Fermi velocity", "method": {"name": "r²SCAN", "program": "The DFT code and BoltzTraP2 26.3.1", "known_error": "In our tests on 28 metals, its plasma frequencies missed the measured ones by 13% in the median and were mostly too high, most of all in the magnets Fe and FeSn, at 1.7 and 2.6 times the measured."}, "notes": ["BoltzTraP2 interpolated the bands from 456 irreducible k-points. The sums over the Fermi surface are at 300 K, without spin–orbit coupling. The plasma frequency is Drude's, unscreened. All electrons are taken to have one mean free path λ, which isn't calculated. Correlations that make electrons heavier are left out.", "These are the figures of the magnetic order that is given, and can change much with that order.", "The remaining notes are on the crystal's structure and ground state.", "Without a U, r²SCAN can turn an insulating oxide or halide with moments into a metal.", "r²SCAN can give a metal moments that are too large, or that the real one lacks, and can choose the wrong order."], "caution": "Some of these results are doubtful; see the notes after them.", "structure": {"origin_choice": 2, "cell": {"a": 5.859, "c": 12.629}, "sites": [["Tl", "4a", 0, 0.25, 0.125], ["Os", "4b", 0, 0.25, 0.625], ["O", "16f", 0.13, 0.0313, 0.6966]], "relaxed_in": "r²SCAN", "starting_structure": "a calculated one, made by putting other elements into a structure from the Materials Project or the Crystallography Open Database and relaxing it with the learned potential PET-OMat"}, "values": {"plasma_frequency_eV": 0.26, "rms_fermi_velocity_1e5_m_per_s": 0.97, "resistivity_times_mean_free_path_1e-16_ohm_m2": 778}, "ground_state": {"method": "r²SCAN", "program": "dft", "energy_above_hull_meV_per_atom": 30, "magnetic_order": "antiferromagnetic"}, "notes_on_the_results": {"notes": ["On their own k-mesh, these sums have 0.048 states per eV and atom at the Fermi level.", "The resistivity times λ is 853 × 10⁻¹⁶ Ω m² in the ab plane and 662 along c, with a harmonic mean of 778.", "In this method it has few carriers, whose number rests on a slight overlap of the bands, so these figures are only rough.", "The remaining notes are on the crystal's structure and ground state.", "The Os ions lie on a symmetry axis and, by a rough count from the net moment, may have their d level partly filled, and no run started from a Jahn–Teller distortion that alternates from ion to ion. So r²SCAN could have missed a gap that needs such a distortion, or an order of the orbitals or charges."]}, "run_times": {"this_property": ["r²SCAN single point with band energies, 5 runs (12 atoms, 432 k-points, spin-polarised): from 33 s (bands at 67 k-points) to 93 s (bands at 320 k-points) on 16 vCPUs (Intel Xeon), summing to 5.2 min.", "BoltzTraP2, band interpolation and Boltzmann transport, 3 runs (12 atoms, 6 bands): from 4 s (146 irreducible k-points) to 5 s (456 irreducible k-points) on 4 vCPUs (AMD EPYC), summing to 14 s.", "Together these used 85 vCPU-minutes."]}}